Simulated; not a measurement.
{"formula": "InAl3Sb4", "space_group": "P-43m", "property": "point defect", "of": {"defect": "Ce on In's site"}, "method": {"name": "HSE06 supercell at one k-point, with the atoms held where r²SCAN+rVV10 left them after a search in PBEsol, and corrected for its size", "program": "VASP 6.6.1, with our DFT code for the band gap and the permittivities, and pydefect 0.10.1 for the correction", "known_error": "Levels of a 4f shell weren't checked against measurement, but in r²SCAN Eu's lay 1.1 and 2.9 eV nearer the valence band, in two crystals, than an empirical model of spectra puts them."}, "notes": ["Charges from +2 to −3 were calculated, in a supercell of 48 atoms whose images lie 10.8 Å apart. There, at one mean-value k-point, away from Γ, VASP relaxed 22 defect structures with PBEsol, and then, with r²SCAN+rVV10, the best at each charge that the defect held. A relaxation stops, often at its first step in the second functional, once it is predicted to gain under 4 meV more in the first or 8 meV in the second, and that gain is counted. One that runs out of steps may have up to 50 meV left. The size correction (after Kumagai and Oba) uses a static permittivity of 12.5.", "The remaining notes are on the crystal's structure and ground state.", "Without spin–orbit coupling, a narrow gap in r²SCAN+rVV10 of a compound of Sb, Te, Hg or Tl can be too wide as well as too narrow.", "With spin–orbit coupling a gap in r²SCAN+rVV10 is usually too narrow, so it needn't be nearer the real one than the gap without."], "caution": "Some of these results are doubtful; see the notes after them.", "values": {"stable_charges": null, "transition_levels": null}, "structure": {"cell": {"a": 6.245}, "sites": [["In", "1a", 0, 0, 0], ["Al", "3c", 0, 0.5, 0.5], ["Sb", "4e", 0.2582, 0.2582, 0.2582]], "relaxed_in": "r²SCAN+rVV10", "starting_structure": "an ordered model of a disordered alloy, made by putting other elements into a structure from the Materials Project or the Crystallography Open Database and relaxing it with the learned potential PET-OMat"}, "ground_state": {"method": "r²SCAN+rVV10", "program": "our DFT code", "energy_above_hull_meV_per_atom": 6, "magnetic_order": "none"}, "notes_on_the_results": {"notes": ["VASP then ran HSE06 on five of the defect's structures and on the perfect cell, with the atoms held. Those are the states that were stable in r²SCAN or might become so, and the hybrid hasn't tested any other charge. The valence-band top is the perfect cell's highest level, moved by r²SCAN's step from its k-point to the true top, and the gap of 1.5 eV is HSE06's by our DFT code. These values leave out spin–orbit coupling, which narrows the ground state's gap by 0.21 eV.", "Its levels in HSE06 aren't settled, since not every run finished soundly.", "Counting from the valence-band top, the study from r²SCAN+rVV10's energies, in the same gap, has (+1/0) at 0.03 eV.", "These further numbers aren't settled. By HSE06's own states, at +2, +1, 0 and −2, the charge is 0 throughout the gap."]}, "run_times": {"this_property": ["Our DFT code, r²SCAN single point, 2 runs (8 atoms): 6 s (54 k-points) and 9 s (256 k-points) on 4 vCPUs (AMD EPYC).", "Our DFT code, r²SCAN single point with band energies, 3 runs (8 atoms): from 7 s (54 k-points, bands at 19 k-points) to 7 s (5×5×5 k-mesh, bands at 4 k-points) on 4 vCPUs (AMD EPYC), summing to 21 s.", "Our DFT code, HSE06 single point (8 atoms, 54 k-points): 21 s on 16 vCPUs (AMD EPYC).", "Our DFT code, r²SCAN DFPT Γ-point phonons, permittivity and Born charges with their ground state (8 atoms, 5×5×5 k-mesh, 7×7×7 k-mesh for the density and further k-points of its own for the field's response): 38 s on 16 vCPUs (AMD EPYC).", "pydefect, finite-size charge corrections, 27 runs: 2 to 3 s each on 4 vCPUs, summing to 59 s.", "Its runs, timed or not, include those on the perfect crystal, and the semilocal search for the defect's structures."]}}